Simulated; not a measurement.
{"formula": "HgCd2Te2Se", "space_group": "Cmc2_1", "property": "dielectric response", "method": {"name": "r²SCAN perturbation theory for the field, and r²SCAN+rVV10 finite displacements for the vibrations, at 0 K", "program": "dft", "known_error": "In our tests against measurements, in r²SCAN, electronic permittivities of main-group and closed-shell compounds were typically 4% too high (65 crystals), and static ones under 20 were 4% off (85, mostly measured at room temperature)."}, "notes": ["In our tests on crystals that have gaps under 1.5 eV and no Pb or Bi, the electronic permittivity was up to 40% off.", "The indices and the reflectance, at normal incidence, hold well below the gap and above the vibrations, and the polarisability is by Clausius and Mossotti's relation. A single permittivity is a mean over directions, and the single index and the reflectance follow from the mean electronic permittivity. The principal indices are listed lowest first, and the birefringence is their spread.", "Tensors have x along a and y in the plane of a and b, and a Born tensor is that of the atom at its site's listed position, with a row for each direction of the field.", "The listed frequencies are harmonic, at Γ and transverse, with each degenerate set given once. Stability away from Γ wasn't calculated.", "The static permittivity is for a cell that keeps its shape, so it leaves out any part from a piezoelectric strain.", "The values leave out spin–orbit coupling.", "The remaining notes are on the crystal's structure and ground state.", "Without spin–orbit coupling, a narrow gap in r²SCAN+rVV10 of a compound of Sb, Te, Hg or Tl can be too wide as well as too narrow.", "With spin–orbit coupling a gap in r²SCAN+rVV10 is usually too narrow, so it needn't be nearer the real one than the gap without."], "caution": "Some of these results are doubtful; see the notes after them.", "values": {"static_permittivity": 13.2, "electronic_permittivity": 8.49, "ionic_permittivity": 4.71, "refractive_index": 2.91, "principal_refractive_indices": [2.902, 2.907, 2.932], "birefringence": 0.03, "reflectance_below_the_gap": 0.239, "electronic_polarisability_Å3_per_formula_unit": 33.3, "static_permittivity_tensor": [[13.3, 0, 0], [0, 12.6, 0], [0, 0, 13.7]], "electronic_permittivity_tensor": [[8.42, 0, 0], [0, 8.45, 0], [0, 0, 8.6]], "born_charges_e": [{"site": "Hg", "mean": 2.73, "tensor": [[2.67, 0, 0], [0, 2.63, -0.08], [0, 0.12, 2.88]]}, {"site": "Cd", "mean": 2.23, "tensor": [[2.21, -0.11, -0.11], [0.11, 2.18, -0.07], [0.13, 0.09, 2.3]]}, {"site": "Te", "mean": -2.24, "tensor": [[-2.25, 0.01, 0.12], [0.04, -2.17, 0.06], [-0.04, -0.05, -2.31]]}, {"site": "Se", "mean": -2.7, "tensor": [[-2.59, 0, 0], [0, -2.66, 0.26], [0, 0.02, -2.86]]}], "infrared_active_frequencies_cm-1": [20, 32, 34, 36, 40, 42, 44, 93, 99, 103, 104, 127, 128, 135, 137, 137, 138, 149, 149, 150, 159, 161, 174, 174, 185], "permittivity_that_each_adds": [0.09, 0.17, 0.07, 0.5, 0.02, 0.06, 0.0, 0.11, 0.03, 0.02, 0.04, 0.16, 0.24, 0.65, 1.05, 0.56, 0.29, 0.07, 0.09, 0.0, 0.09, 0.08, 0.07, 0.03, 0.22], "other_optical_frequencies_cm-1": [22, 41, 46, 98, 127, 138, 148, 182], "highest_polar_longitudinal_frequency_cm-1": 195}, "structure": {"cell": {"a": 13.528, "b": 7.801, "c": 7.404}, "sites": [["Hg", "4a", 0, 0.1631, 0], ["Cd", "8b", 0.158, 0.3232, 0.4751], ["Te", "8b", 0.1656, 0.3336, 0.8561], ["Se", "4a", 0, 0.1575, 0.361]], "relaxed_in": "r²SCAN+rVV10", "starting_structure": "a calculated one from the Alexandria database"}, "ground_state": {"method": "r²SCAN+rVV10", "program": "dft", "energy_above_hull_meV_per_atom": 35, "magnetic_order": "none"}, "notes_on_the_results": {"notes": ["The least direct gap is only 0.59 eV in r²SCAN, whose gaps are usually too narrow, so the electronic permittivity and the figures that follow from it may be too large. In our tests r²SCAN's ε∞ was 7% above measurement in GaAs, but 29% in Cu₂O, whose band edge has d states.", "Of the 4.71 that the ions add to the mean permittivity, 1.05 comes from the vibration at 137 cm⁻¹ (kinetic energy 42% Cd, 36% Te and 18% Se), 0.65 from that at 135 cm⁻¹ (53% Te and 45% Cd) and 0.56 from that at 137 cm⁻¹ (50% Te and 44% Cd). The lowest vibration that adds 0.1 or more is at 32 cm⁻¹ (40% Hg, 32% Cd and 24% Te), and adds 0.17. The polar vibrations' mean frequency, weighted by what each adds and taken over inverse squares, is 73 cm⁻¹. That leaves out those under 32 cm⁻¹, which together add only 0.09.", "The lowest optical vibration's kinetic energy is 58% Hg, 16% Cd and 16% Te, and the highest one's 66% Se and 27% Cd.", "The lowest vibration at Γ, at 20 cm⁻¹, is too near zero to tell whether the crystal would distort."]}, "run_times": {"this_property": ["r²SCAN+rVV10 finite-difference Γ-point phonons with their ground state (12 atoms, 5×5×5 k-mesh): 5.2 min on 16 vCPUs (AMD EPYC).", "r²SCAN DFPT permittivity and Born charges with their ground state (12 atoms, 5×5×5 k-mesh, further k-points of its own for the field's response): 9.0 min on 4 vCPUs (Intel Xeon Platinum 8488C).", "Together these used 2.0 vCPU-hours."]}}